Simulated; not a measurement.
{"formula": "Ag2In2GeSe6", "space_group": "Cc", "property": "a calculation that gave no result", "of": "the paramagnet's gap, local moments and mass enhancement, from its d electrons' repulsion", "method": {"name": "DFT+DMFT, starting from the crystal as relaxed in r²SCAN+rVV10", "program": "Quantum ESPRESSO 7.5", "settings": {"double_counting": "fixed", "bands": "pbesol", "kelvin": 600, "anion_u": true}, "in_general": "Dynamical mean-field theory solves open d shells' density–density repulsion by quantum Monte Carlo, without magnetic order, spin–orbit coupling or correlations between atoms. It starts from DFT, with a fixed U lowering anions' p levels. U is from linear response (±0.5 eV), and J 70% of the atom's. Gaps are mostly within 1 eV of measurement (Fe₂O₃'s is nearly doubled), γ within about threefold. Some Mott insulators stay metallic. This calculation starts from PBEsol's bands. In our tests its gaps on r²SCAN's and PBEsol's bands differed by up to about 0.8 eV, either way. On r²SCAN's its γ was lower in 9 of 10 metals, typically by 15%, and so further below measurement in 8. On r²SCAN's bands over a third of the high-spin oxides of Mn, Fe and Co didn't settle, and so got no values. On PBEsol's, the fluoride MnF₂'s gap is 2 to 4 eV too narrow. Quantum ESPRESSO gives the bands and U. TRIQS gives the orbitals and lattice sums, and w2dynamics the Monte Carlo, which TRIQS repeats. Our own scripts run the loop, fit the self-energy, and derive gaps, masses and γ."}, "notes": ["Its times may leave out other runs that it had begun."], "structure": {"cell": {"a": 12.758, "b": 7.512, "c": 12.707, "beta": 109.69}, "sites": [["Ag", "4a", 0, 0.0906, 0], ["Ag", "4a", 0.2044, 0.2883, 0.6659], ["In", "4a", 0.0231, 0.4051, 0.3102], ["In", "4a", 0.3406, 0.0632, 0.0084], ["Ge", "4a", 0.2747, 0.2364, 0.2502], ["Se", "4a", 0.0135, 0.2612, 0.4942], ["Se", "4a", 0.1953, 0.0082, 0.8072], ["Se", "4a", 0.1967, 0.2666, 0.0567], ["Se", "4a", 0.2305, 0.4863, 0.3374], ["Se", "4a", 0.3941, 0.2347, 0.6217], ["Se", "4a", 0.4674, 0.2455, 0.2949]], "relaxed_in": "r²SCAN+rVV10", "starting_structure": "a measured one from the Crystallography Open Database"}, "notes_on_the_results": {"notes": ["In PBEsol without spin, the d shells of Ag1 and Ag2 have under 0.25 states in the nearest 1.5 eV of the filled bands or of the empty ones. That is this method's cut-off, so it finds no open shell to correlate."]}, "run_times": {"this_calculation": ["Quantum ESPRESSO, PBEsol ground state with its orbital projections (22 atoms): 89 s on 16 vCPUs (AMD EPYC)."]}}